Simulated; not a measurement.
{"film": "amorphous In–Ga–Zn oxide (In:Ga:Zn = 1:2:1)", "defect": "one added H", "method": "Plane-wave PAW DFT in VASP 6.6.1, with the potentials In_d, Ga_d_GW, Zn, O and H, at 450 eV, in a periodic amorphous cell of about 72 metal atoms, made self-consistent at the one k-point (¼, ¼, ¼). Each run begins with a rough one in PBEsol, which in a charged cell gives a BRMIX warning, as it starts from neutral atoms. Every run is a single point at a structure that r²SCAN relaxed in our DFT code, in a cell that a learned potential had quenched. A defect's structure is a minimum from a search about one site. It needn't be the lowest there, nor its charge the stable one. The cell has one defect for about 100 O, and a uniform background cancels any charge. Its O are matched to the perfect film's by the least movement, which also names any vacant site, and a distance from the defect is from the nearest of that site and its H. r²SCAN and LAK are meta-GGAs, and HSE06 is a screened hybrid. A quadrupole coupling, as NMR sees it, is C_Q = eQV_zz/h, where V_zz is the largest principal value in size of the electric field gradient at the nucleus, with the atoms at rest and no spin. η is that tensor's asymmetry, from 0 to 1, and near 1 the sign of C_Q means little. Q is 2.85783 for ²H, −25.58 for ¹⁷O, 772 for ¹¹⁵In, 107 for ⁷¹Ga and 122 for ⁶⁷Zn, in mb (Pyykkö, Mol. Phys. 116, 1328, 2018), the last good to 8%. The cores are frozen, so their polarisation is left out. The atoms described are any H, any hydroxyl's O, the nearest metal to any H on metal and, where electrons are trapped, the nearby metal or pair of metals whose spheres gain most s electrons in r²SCAN. Beside an H, those must also match the metals that hold the electrons in our DFT code. If that leaves no O or no metal, the most changed one is added, which is that within 4 Å whose 1s level the defect moves most, up or down. In, Ga and Zn count as bonded to O within 2.65, 2.35 and 2.5 Å, and to H within 2.45, 2.2 and 2.25, and H to O within 1.3.", "film's_making": "The film is modelled by 8 cubic, periodic and stoichiometric cells of 171 atoms, with no surface and no hydrogen of their own. A learned potential cooled each from a melt, at 10 K/ps from 1,900 to 700 K, at no pressure. r²SCAN relaxed the cells to zero pressure, though a cube keeps a shear stress of about 1 GPa, and aged them: it put a vacancy (neutral, and +2) or a proton at each O, or a hydride beside each metal atom, relaxed, undid that and relaxed again, and kept any form that was over 0.04 eV lower with no O–O or metal–metal bond. A wider search can still find lower ones. A sputtered or ALD film isn't made so, and its structure may differ.", "known_errors": "Against PySCF's r²SCAN with all electrons in 11 small molecules, the gradients at In, Ga and Zn were on average 10 to 12% too small with the usual potentials, and 2 to 4% with semicore ones, which free the next s and p shells. With either they were about 4% too small at O, and 3% too large at H. In four cells of amorphous InGaZnO₄, semicore potentials raised In's by 10%, Ga's by 9% and Zn's by 4%. No value here is corrected for that. In five defects' cells with the usual potentials, a cutoff of 600 eV or four k-points moved an element's in r²SCAN by under 1% on average. No larger cell was tried, and no second code has repeated a film.", "lab_check": "Against seven measured couplings of Zn, Ga and O in crystalline oxides and hydroxides, r²SCAN's median miss was 20%, which misses our bar of 15%, LAK's 20% and HSE06's 18%. r²SCAN's were 20 to 26% too small at three Ga, 43% at the one Zn, and up to 17% too large at three O. With semicore potentials, which we tried afterwards, its median miss was 18%. We found none at In or H, or in a film.", "series": "Quadrupole couplings: added H atoms in amorphous In–Ga–Zn oxide (In:Ga:Zn = 1:2:1)", "cell": {"name": "cell 5, site 163, from a later search", "atoms_with_no_defect": "In18 Ga36 Zn18 O99", "side_Å": 13.03, "film's_density_g/cm³": 5.66}, "charge": "+1", "hydrogen_is": "a hydroxyl", "atoms_within_4_Å_of_the_defect_or_described_below,_by_their_numbers_in_this_cell,_xyz_in_Å": "H 171: 0.00 0.00 0.00; O 86: -0.04 0.61 -0.75; O 140: 0.38 -0.51 2.09; Ga 32: -0.77 -0.11 -2.39; Ga 28: 1.33 1.97 -0.85; Zn 59: 1.73 -1.81 1.47; In 15: 0.72 1.52 2.48; O 162: 1.91 2.22 0.88; O 141: 0.52 -1.45 -2.68; O 156: 2.89 -1.62 -0.11; O 110: -2.26 -1.21 -2.14; O 158: -1.34 2.14 2.37; O 169: 2.82 1.47 -1.79; O 87: 0.37 3.19 -1.82; O 144: -1.90 1.23 -3.10; O 84: 0.85 1.04 -3.60; O 113: -1.03 -3.56 -1.04; In 9: -3.18 1.19 1.99; O 163: 1.27 -3.68 0.83", "about_this_form": ["The perfect film here is a lower form of the cell, to which the search for this defect led."], "nuclei": [{"nucleus": "²H of atom 171", "is": "a hydroxyl's H", "neighbours_(and_how_many_O_each_metal_has)": "nearest O at 0.970 and 2.19 Å; its O has Ga at 1.93 Å (5 O), Ga at 1.94 Å (4 O)", "C_Q_MHz": {"r²SCAN": 0.283, "LAK": 0.283, "HSE06": 0.284}, "η": {"r²SCAN": 0.09, "LAK": 0.09, "HSE06": 0.09}}, {"nucleus": "¹⁷O of atom 86", "is": "a hydroxyl's O", "neighbours_(and_how_many_O_each_metal_has)": "Ga at 1.93 Å (5 O), Ga at 1.94 Å (4 O); H at 0.970 Å", "from_the_defect_Å": 0.97, "in_the_perfect_film": "Ga at 1.86 Å (4 O), Ga at 1.88 Å (4 O), Zn at 2.08 Å (4 O)", "moved_from_there_Å": 0.47, "in_the_perfect_film_in_r²SCAN": {"C_Q_MHz": 5.58, "η": 0.34}, "C_Q_MHz": {"r²SCAN": 7.66, "LAK": 7.38, "HSE06": 7.8}, "η": {"r²SCAN": 0.78, "LAK": 0.87, "HSE06": 0.76}}, {"nucleus": "⁶⁷Zn of atom 59", "is": "the most changed metal within 4 Å", "neighbours": "O at 1.97, 1.97, 2.03 and 2.07 Å; nearest metal Ga at 2.78 Å", "from_the_defect_Å": 2.9, "in_the_perfect_film": "O at 1.93, 1.99, 2.01 and 2.08 Å; nearest metal In at 3.16 Å", "moved_from_there_Å": 1.24, "in_the_perfect_film_in_r²SCAN": {"C_Q_MHz": 21.1, "η": 0.87}, "C_Q_MHz": {"r²SCAN": -20.4, "LAK": -20.8, "HSE06": -21.2}, "η": {"r²SCAN": 0.84, "LAK": 0.84, "HSE06": 0.79}}], "other_atoms_within_4_Å": {"columns": "the atom (and its neighbours), its distance from the defect in Å, C_Q in MHz in the perfect film in r²SCAN, the same here in r²SCAN, LAK and HSE06, and η here in r²SCAN", "rows": ["O 140 (InGaZn) 2.19 5.18 4.37 4.12 4.53 0.30", "Ga 32 (5 O, was 4 O) 2.51 20.2 20.4 -20.6 21.2 0.99", "Ga 28 (4 O) 2.52 7.5 21.1 21.4 21.9 0.50", "In 15 (6 O) 3.00 259 217 215 229 0.66", "O 162 (In2Ga2) 3.06 -2.56 -2.86 -2.64 -3.02 0.63", "O 141 (Ga3) 3.09 5.16 4.05 3.79 4.21 0.81", "O 156 (InGaZn2) 3.32 -1.99 1.54 1.46 1.55 0.16", "O 110 (Ga2Zn) 3.34 -4.99 -5.05 -4.73 -5.24 0.94", "O 158 (In2Ga) 3.47 5.52 5.72 5.30 5.97 0.26", "O 169 (InGa2Zn) 3.65 -3.14 -3.00 -2.83 -3.16 0.40", "O 87 (Ga2Zn) 3.69 5.20 5.15 4.68 5.39 0.39", "O 144 (InGaZn2) 3.84 4.38 -3.47 -3.33 -3.64 0.93", "O 84 (Ga3Zn, was Ga2Zn) 3.84 5.29 5.59 5.37 5.70 0.27", "O 113 (Ga3) 3.85 4.99 5.74 5.30 5.99 0.63", "In 9 (5 O) 3.93 -149 -148 -146 -156 0.96", "O 163 (InGaZn2, was InGaZn) 3.98 4.47 -2.06 -1.93 -2.22 0.63"]}, "run_times": ["r²SCAN ground state, with core levels and field gradients, in VASP, 2 runs (171 to 172 atoms): 868 to 991 s each on 16 vCPUs (AMD EPYC).", "LAK ground state, with core levels and field gradients, in VASP (172 atoms): 573 s on 16 vCPUs (AMD EPYC).", "HSE06 ground state, with core levels and field gradients, in VASP (172 atoms): 2,902 s on 16 vCPUs (AMD EPYC)."]}